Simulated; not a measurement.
{"fragment": "Pt(CH3)(CO)2", "formula": "PtC3H3O2", "face": "PtSi(011)", "about": "Part of a network of reactions for the thermal atomic layer deposition of PtSi on itself. The slab was cut from the crystal at rev-vdW-DF2's lattice (a = 5.657, b = 3.626, c = 5.967 Å), and is 8.2 Å thick, with its lowest 50% of atoms held and Si outermost. In rev-vdW-DF2 it had the lowest surface energy of 37 endings of 9 low-index faces that aren't polar, each in its smallest cell, at chemical potentials midway between those of the film's equilibria with its two neighbouring solids. In rev-vdW-DF2's tests of this slab with Cl, CO and an adatom, a finer k-mesh than the energies' moved an energy of adsorption by up to 0.02 eV (1.4%), and more held layers by 0.11 eV (9.7%), where the percentages are of those energies' mean size.", "method": "Plane-wave PAW DFT. rev-vdW-DF2 made the structures and vibrations, from starts that learned potentials proposed, and r²SCAN+rVV10, optB88-vdW and RPBE are single points on those structures. optB88-vdW is close kin to rev-vdW-DF2, so their agreement shows little, and RPBE has no dispersion, so it binds large fragments too weakly. A star marks what is adsorbed. Each fragment is alone in its cell on a clean face, where a film that grows is crowded and rough. Energies are electronic, with no zero-point energy unless they say so. The slab is Pt48Si48, with its lowest 48 atoms held, in a cell of 1.58 nm² by 27.5 Å, with a dipole correction. Its k-mesh is 2×2 shifted for structures and 2×2 shifted for energies, which are extrapolated from a Gaussian smearing of 0.2 eV. Each energy had a search for lower electronic states. rev-vdW-DF2's also tested for a magnet, and the other methods have spin only where it found one. Free molecules and solids were relaxed in rev-vdW-DF2 too, in cells and meshes of their own, and each method has one cutoff for them and the slab. Atoms count as bonded within 1.22 times the sum of their covalent radii plus 0.1 Å, and hollows of different stacking aren't told apart. Wavenumbers are with the slab held still, so by the reduced mass the stretch of a bond to one of its atoms is too low, by up to about half where that atom is much the lighter.", "search": "The learned potential PET-MAD relaxed 112 starts, which were made by docking it at random sites. It then tried 96 changes to the lowest. Another learned potential relaxed 144 more starts. DFT relaxed 5 of the proposed structures.", "known_errors": ["Against 9 binding energies of H, O and small molecules on Ru, Rh and Ir, derived from measurements, the mean absolute error was 0.33 eV (29% of the mean size) in rev-vdW-DF2, 0.49 (43%) in r²SCAN+rVV10, 0.33 (29%) in optB88-vdW and 0.29 (25%) in RPBE. In rev-vdW-DF2, all of them were too strong. RPBE's error is mostly that of NH₃ and two alkanes, which it binds too weakly or not at all. In rev-vdW-DF2, 7 differences between them of over 0.2 eV (0.61 on average) were 25% off, and 100% had the right sign. So rev-vdW-DF2 missed our pass mark (0.2 eV and 25%, with differences under 50% off and 85% right in sign). Trends between faces are barely tested. No measured case had a halogen, a precursor or a large ligand, or was on Mo or a compound.", "In all 26 whole reactions that were checked against tabulated enthalpies (of metal halides, carbonyls and RuO₄), all four methods put the way from the gaseous precursor to the film too far uphill, by a mean 1.6 to 1.9 eV a molecule (47% to 57% of the mean size). Their spread doesn't show this error, and how it's shared among the steps is unknown.", "A random 75 early fragments were searched again, about three times as hard and from another seed. In rev-vdW-DF2 that found a state over 0.1 eV lower (3% of a mean formation energy) in 6 of them, by at most 0.8 eV. The larger ones among them had had about 50 to 65 starts on PET-MAD, where later ones have 112."], "first_starts_that_became_something_else_on_PET-MAD": {"Pt(CO)2* + CH3*": 13, "Pt(CH3)(CO)* + CO*": 1}, "formation_energy_eV": {"reaction": "Pt(solid) + 3 CH4(g) + 2 H2O(g) → Pt(CH3)(CO)2* + 6.5 H2(g)", "rev-vdW-DF2": 4.08, "r²SCAN+rVV10": 4.48, "optB88-vdW": 3.85, "RPBE": 4.65, "range": "0.80 eV, 19% of their mean size (0.63 eV without RPBE)", "signs": "agree"}, "in_rev-vdW-DF2": {"bonded": "Pt to 1 Pt and 2 Si", "bonds_to_the_slab_Å": {"Pt1–Si(s)": [2.5, 2.65], "Pt1–Pt(s)": [3.07]}, "own_bonds_Å": {"Pt1–C2": 2.19, "C2–H3": 1.09, "C2–H4": 1.09, "C2–H5": 1.09, "Pt1–C6": 1.92, "C6–O7": 1.15, "Pt1–C8": 1.92, "C8–O9": 1.15}, "bader_charge_e": -0.2, "bader_charges_e": {"Pt1": 0.09, "C2": -0.14, "H3": 0.02, "H4": 0.02, "H5": 0.01, "C6": 1.0, "O7": -1.09, "C8": 0.99, "O9": -1.1}, "work_function_eV": {"clean": 5.07, "with_it": 4.85}, "d_band_centre_of_the_bonded_atoms_when_clean_eV": -3.52, "largest_move_of_a_slab_atom_Å": 0.09, "wavenumbers_cm-1": "25 40 40 61 70 80 92 111 133 163 360 409 417 426 439 491 503 779 809 1172 1418 1422 2001 2036 2974 3071 3078", "poses_and_their_eV_above_it_on_the_structures_mesh": [["Pt to 1 Pt and 2 Si", 0.0], ["Pt to 1 Pt and 2 Si", 0.02], ["Pt to 1 Si", 0.12], ["Pt to 1 Pt and 1 Si; C to 1 Si", 0.13]], "structure_Å": "Pt1 0.00 0.00 1.83; C2 -0.85 -1.54 3.13; H3 -1.86 -1.78 2.79; H4 -0.88 -1.11 4.14; H5 -0.21 -2.43 3.12; C6 1.78 -0.47 2.35; O7 2.83 -0.77 2.70; C8 -1.56 1.05 2.20; O9 -2.49 1.64 2.53; Pt(s) -1.08 0.24 -1.04; Si(s) 0.90 1.44 -0.01; Si(s) -0.27 -1.85 -0.05"}, "run_times": ["a search for a fragment's poses with the learned potential PET-MAD (105 atoms): 1,014 s on 16 vCPUs (AMD EPYC).", "relaxations with a learned potential, and not DFT (105 atoms): 59 s on one shared H100.", "rev-vdW-DF2 relaxation of a slab, 6 runs (96 to 105 atoms): 43 to 1,188 s each on 16 vCPUs (AMD EPYC, Intel Xeon).", "rev-vdW-DF2 single point on a slab, with a search for lower electronic states, 3 runs (96 to 105 atoms): 36 to 575 s each on 16 vCPUs (AMD EPYC, Intel Xeon).", "r²SCAN+rVV10 single point on a slab, with a search for lower electronic states, 2 runs (96 to 105 atoms): 139 to 480 s each on 16 vCPUs (AMD EPYC, Intel Xeon).", "optB88-vdW single point on a slab, with a search for lower electronic states, 2 runs (96 to 105 atoms): 39 to 85 s each on 16 vCPUs (AMD EPYC, Intel Xeon).", "RPBE single point on a slab, with a search for lower electronic states, 2 runs (96 to 105 atoms): 25 to 79 s each on 16 vCPUs (AMD EPYC, Intel Xeon).", "rev-vdW-DF2 force constants of an adsorbate by finite differences in the DFT code, 2 runs (105 atoms): 572 to 2,244 s each on 16 vCPUs (AMD EPYC, Intel Xeon)."]}